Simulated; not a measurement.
{"formula": "Sr2PdHfO6", "space_group": "Fm-3m", "property": "band gap under pressure", "method": {"name": "r²SCAN, from cells of slightly less and more volume with the shape and atoms relaxed, at 0 K", "program": "dft", "known_error": "In our tests of r²SCAN on nine mostly stiff crystals without moments, the gap's dE/d ln V was on average 1.0 eV from the measured one and its dE/dP 7 meV per GPa, though a soft crystal's error per GPa can be many times that."}, "notes": ["The slopes leave out spin–orbit coupling, which can change them.", "The remaining notes are on the crystal's structure and ground state.", "In our tests on compounds of Rh, Ir, Pd, Pt or Au with oxygen or a halogen, the gap in r²SCAN was typically 30 to 50% narrower than HSE06's, which may itself be too wide."], "values": {"gap_slope_with_pressure_meV_per_GPa": 26.3, "gap_slope_with_log_volume_eV": -4.64, "least_direct_gap_slope_with_log_volume_eV": -4.64, "hydrostatic_bulk_modulus_GPa": 176}, "structure": {"cell": {"a": 8.019}, "sites": [["Sr", "8c", 0.25, 0.25, 0.25], ["Pd", "4a", 0, 0, 0], ["Hf", "4b", 0.5, 0.5, 0.5], ["O", "24e", 0.246, 0, 0]], "relaxed_in": "r²SCAN", "starting_structure": "a calculated one from the Alexandria database"}, "ground_state": {"method": "r²SCAN", "program": "dft", "energy_above_hull_meV_per_atom": 14, "band_gap_eV": 1.81, "band_gap_with_spin_orbit_eV": 1.77, "magnetic_order": "none"}, "notes_on_the_results": {"notes": ["With 2% less and more volume (steps of 0.02 in ln V), and the shape and atoms relaxed, the pressure changes by +3.69 and −3.37 GPa, which is a bulk modulus of 176 GPa.", "The r²SCAN gap changes by +93 meV when squeezed and by −92 meV when stretched, so dE/d ln V is −4.64 eV and dE/dP is 26.3 meV per GPa.", "The gap stays direct, so the least direct gap has nearly the same slope.", "The remaining notes are on the crystal's structure and ground state.", "The crystal lies 14 meV per atom above another structure of this formula, one built by analogy with a form of Sr₂HfSnO₆, in space group P2_1/c."]}, "run_times": {"this_property": ["r²SCAN relaxation in a fixed cell, 3 runs (10 atoms, 7×7×7 k-mesh): from 13 s (2 steps) to 15 s (3 steps) on 4 vCPUs (AMD EPYC), summing to 42 s.", "r²SCAN single point with band energies, 3 runs (10 atoms, 4×4×4 k-mesh, bands at 23 k-points): 7 s each on 4 vCPUs (AMD EPYC), summing to 21 s.", "Together these used 4.2 vCPU-minutes."]}}